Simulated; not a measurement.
{"formula": "Cd(OH)Cl", "space_group": "P6_3mc", "property": "dielectric response", "method": {"name": "r²SCAN perturbation theory for the field, and r²SCAN+rVV10 finite displacements for the vibrations, at 0 K", "program": "dft"}, "notes": ["Harmonic stretches of bonds to H lie several per cent above the real ones.", "Any group that turns in the real crystal, and would add to the static permittivity, is held here in one orientation.", "The indices and the reflectance, at normal incidence, hold well below the gap and above the vibrations, and the polarisability is by Clausius and Mossotti's relation. A single permittivity is a mean over directions, and the single index and the reflectance follow from the mean electronic permittivity. The principal indices are listed lowest first, and the birefringence is their spread.", "Tensors have x along a and y in the plane of a and b, and a Born tensor is that of the atom at its site's listed position, with a row for each direction of the field.", "The listed frequencies are harmonic, at Γ and transverse, with each degenerate set given once. Stability away from Γ wasn't calculated.", "The static permittivity is for a cell that keeps its shape, so it leaves out any part from a piezoelectric strain.", "The remaining notes are on the crystal's structure and ground state.", "The gap in r²SCAN+rVV10 is typically 20 to 30% too narrow, by our tests."], "values": {"static_permittivity": 7.75, "electronic_permittivity": 3.4, "ionic_permittivity": 4.35, "refractive_index": 1.84, "principal_refractive_indices": [1.802, 1.863, 1.863], "birefringence": 0.061, "reflectance_below_the_gap": 0.088, "electronic_polarisability_Å3_per_formula_unit": 6.24, "static_permittivity_tensor": [[8.63, 0, 0], [0, 8.63, 0], [0, 0, 5.98]], "electronic_permittivity_tensor": [[3.47, 0, 0], [0, 3.47, 0], [0, 0, 3.25]], "born_charges_e": [{"site": "Cd", "mean": 2.39, "tensor": [[2.51, 0, 0], [0, 2.51, 0], [0, 0, 2.14]]}, {"site": "O", "mean": -1.59, "tensor": [[-1.64, 0, 0], [0, -1.64, 0], [0, 0, -1.48]]}, {"site": "H", "mean": 0.44, "tensor": [[0.39, 0, 0], [0, 0.39, 0], [0, 0, 0.55]]}, {"site": "Cl", "mean": -1.24, "tensor": [[-1.27, 0, 0], [0, -1.27, 0], [0, 0, -1.2]]}], "infrared_active_frequencies_cm-1": [119, 187, 303, 351, 725, 3704], "permittivity_that_each_adds": [2.42, 0.83, 0.78, 0.07, 0.25, 0.01], "other_optical_frequencies_cm-1": [40, 85, 112, 234, 304, 362, 728, 3718], "highest_polar_longitudinal_frequency_cm-1": 3717}, "structure": {"cell": {"a": 3.674, "c": 10.079}, "sites": [["Cd", "2b", "1/3", "2/3", 0], ["O", "2a", 0, 0, 0.0773], ["H", "2a", 0, 0, 0.1735], ["Cl", "2b", "1/3", "2/3", 0.3311]], "relaxed_in": "r²SCAN+rVV10", "starting_structure": "a measured one from the Crystallography Open Database"}, "ground_state": {"method": "r²SCAN+rVV10", "program": "dft", "energy_above_hull_meV_per_atom": 0, "magnetic_order": "none"}, "notes_on_the_results": {"notes": ["Of the 4.35 that the ions add to the mean permittivity, 2.42 comes from the vibration at 119 cm⁻¹ (kinetic energy 78% Cl and 19% Cd), 0.83 from that at 187 cm⁻¹ (66% Cl and 29% Cd) and 0.78 from that at 303 cm⁻¹ (81% O and 13% Cd). The polar vibrations' mean frequency, weighted by what each adds and taken over inverse squares, is 146 cm⁻¹.", "The lowest optical vibration's kinetic energy is 75% Cd and 15% Cl, and the highest one's 94% H."], "on_the_method": {"known_error": "In our tests against measurements, in r²SCAN, electronic permittivities of main-group and closed-shell compounds were typically 4% too high (65 crystals), and static ones under 20 were 4% off (85, mostly measured at room temperature), but no tested crystal was molecular or hydrogen-bonded."}}, "run_times": {"this_property": ["r²SCAN+rVV10 finite-difference Γ-point phonons with their ground state (8 atoms, 108 k-points): 19 s on 16 vCPUs (AMD EPYC).", "r²SCAN DFPT permittivity and Born charges with their ground state (8 atoms, 108 k-points, further k-points of its own for the field's response): 15 s on 4 vCPUs (AMD EPYC).", "Together these used 6.1 vCPU-minutes."]}}